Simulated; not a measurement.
{"formula": "Co2MnGa", "space_group": "Fm-3m", "property": "vacancy", "of": {"defect": "Co vacancy", "charge": 0}, "method": {"name": "r²SCAN supercell, relaxed in a fixed cell", "program": "dft", "known_error": "In 25 pure metals the vacancy's energy was 0.3 eV from the measured one on average and up to 1.1 eV off; no alloy or metallic compound was checked, and of magnetic compounds only two oxides, whose O vacancies were 0.3 and 0.9 eV too high."}, "notes": ["It is in a ferromagnetic supercell of 64 atoms that repeats every 9.8 Å.", "In the compound the chemical potential of Co is at most its element's, and wherever it is lower, the vacancy costs less by as much.", "The remaining notes are on the crystal's structure and ground state.", "r²SCAN puts the magnetic metals Cr, Fe and Co too low in energy beside many of their compounds, so one that has been made can seem unstable, most of all where that element is among its competing phases.", "r²SCAN can give a metal moments that are too large, or that the real one lacks, and can choose the wrong order."], "values": {"formation_energy_with_its_atom_put_in_its_element_eV": 1.02, "the_same_with_no_atom_moved_eV": 1.1, "element_as": "ferromagnetic fcc Co (space group Fm-3m, lower in r²SCAN than its usual form)", "change_of_net_moment_muB": 1.8}, "structure": {"cell": {"a": 5.677}, "sites": [["Co", "8c", 0.25, 0.25, 0.25], ["Mn", "4a", 0, 0, 0], ["Ga", "4b", 0.5, 0.5, 0.5]], "relaxed_in": "r²SCAN", "starting_structure": "a calculated one from the Materials Project"}, "ground_state": {"method": "r²SCAN", "program": "dft", "energy_above_hull_meV_per_atom": 1, "magnetic_order": "ferromagnetic"}, "notes_on_the_results": {"notes": ["Relaxing moves the nearest atoms: 4 Mn by 0.02 Å inwards on average; 4 Ga by 0.06 Å inwards on average; 6 Co by 0.04 Å outwards on average.", "A learned potential (PET-OMat) gave DFT its first guess, and found no other low minimum by pushing the atoms around this vacancy."]}, "run_times": {"this_property": ["The learned potential PET-OMat, relaxations of a supercell with a vacancy (63 atoms, 1 defect position): 19 s on 16 vCPUs (Intel Xeon).", "r²SCAN relaxation in a fixed cell, 2 runs (3×3×3 k-mesh, spin-polarised): 61 s (64 atoms, 4 steps) and 73 s (63 atoms, 5 steps) on 16 vCPUs (AMD EPYC).", "r²SCAN single point, 2 runs (4 atoms, spin-polarised): 6 s (432 k-points) and 11 s (3,456 k-points) on 4 vCPUs (AMD EPYC).", "r²SCAN single point, 2 runs (63 atoms, spin-polarised): 44 s (3×3×3 k-mesh) and 2.8 min (6×6×6 k-mesh) on 16 vCPUs (AMD EPYC).", "Together these used 99 vCPU-minutes.", "Its runs, timed or not, include those on the perfect crystal, but not any shared ones behind its element's energy."]}}